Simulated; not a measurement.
{"formula": "CuTe", "space_group": "Pmmn", "property": "plasma frequency and Fermi velocity", "method": {"name": "r²SCAN+rVV10", "program": "The DFT code and BoltzTraP2 26.3.1", "known_error": "In our tests on 28 metals, its plasma frequencies missed the measured ones by 13% in the median and were mostly too high, most of all in the magnets Fe and FeSn, at 1.7 and 2.6 times the measured."}, "notes": ["BoltzTraP2 interpolated the bands from 945 irreducible k-points. The sums over the Fermi surface are at 300 K, without spin–orbit coupling. The plasma frequency is Drude's, unscreened. All electrons are taken to have one mean free path λ, which isn't calculated. Correlations that make electrons heavier are left out."], "values": {"plasma_frequency_eV": 5.26, "rms_fermi_velocity_1e5_m_per_s": 8.17, "resistivity_times_mean_free_path_1e-16_ohm_m2": 15.9, "lowest_plasma_frequency_eV": 1.2, "highest_plasma_frequency_eV": 7.65, "resistivity_times_mean_free_path_along_best_axis_1e-16_ohm_m2": 9.0, "resistivity_times_mean_free_path_along_worst_axis_1e-16_ohm_m2": 170}, "structure": {"origin_choice": 2, "cell": {"a": 3.239, "b": 3.969, "c": 7.063}, "sites": [["Cu", "2a", 0.25, 0.25, 0.0349], ["Te", "2b", 0.25, 0.75, 0.2694]], "relaxed_in": "r²SCAN+rVV10", "starting_structure": "a measured one from the Crystallography Open Database"}, "ground_state": {"method": "r²SCAN+rVV10", "program": "dft", "energy_above_hull_meV_per_atom": 0, "magnetic_order": "none"}, "notes_on_the_results": {"notes": ["The plasma frequency is 7.65 eV along a, 4.79 along b and 1.20 along c, with a root mean square of 5.26.", "The resistivity times λ is 9.00 × 10⁻¹⁶ Ω m² along a, 13.9 along b and 170 along c, with a harmonic mean of 15.9."]}, "run_times": {"this_property": ["r²SCAN+rVV10 single point with band energies, 3 runs (4 atoms, 480 k-points): from 11 s (bands at 150 k-points) to 18 s (bands at 320 k-points) on 4 vCPUs (AMD EPYC), summing to 46 s.", "r²SCAN+rVV10 single point with band energies, 2 runs (4 atoms, 480 k-points): 8 s (bands at 380 k-points) and 10 s (bands at 945 k-points) on 16 vCPUs (AMD EPYC).", "BoltzTraP2, band interpolation and Boltzmann transport, 3 runs (4 atoms, 3 bands): from 5 s (150 irreducible k-points) to 9 s (945 irreducible k-points) on 4 vCPUs (AMD EPYC), summing to 20 s.", "Together these used 9.2 vCPU-minutes."]}}